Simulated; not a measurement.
{"formula": "MgGa2O4", "space_group": "Fd-3m", "property": "surface energy and band edges", "of": {"face": "(1 0 0)", "terminations": ["half a plane of Mg, with 2 O at 0.95 Å beneath it as cut", "half a plane of Mg, with 2 O at 0.95 Å beneath it as cut"]}, "method": {"name": "r²SCAN on a slab, with HSE06 for the band edges that are marked so", "program": "dft", "known_error": "In our tests on ten faces, ionisation energies were on average 0.4 eV off in HSE06 and 0.8 in r²SCAN, and up to 1.1 and 1.7 too low (MgO), and seven faces' affinities 0.3 and 0.4 eV off on average, and up to 0.9 and 1.2; the surface energy is untested."}, "notes": ["The band edges are the crystal's own, and leave out the face's states in the gap, which either side may hold.", "The cut leaves half of one plane on each side, and a face that ends in a whole plane can have very different values.", "The cut breaks 11.5 Ga–O (2.00 Å) and 5.8 Mg–O (1.97 Å) bonds per nm², for the two new faces together.", "The slab's two sides end in the same planes, but their atoms may lie differently, so its energy and stress are their means, and any pair of numbers has one for each.", "The slab is bare and stoichiometric. A learned potential (PET-OMat) chose its cut and starting positions, from which r²SCAN relaxed it, with its middle held. A reconstruction may have been missed.", "The remaining notes are on the crystal's structure and ground state.", "The gap in r²SCAN is typically 20 to 30% too narrow, by our tests."], "caution": "Some of these results are doubtful; see the notes after them.", "structure": {"origin_choice": 2, "cell": {"a": 8.339}, "sites": [["Mg", "8a", 0.125, 0.125, 0.125], ["Ga", "16d", 0.5, 0.5, 0.5], ["O", "32e", 0.2613, 0.2613, 0.2613]], "relaxed_in": "r²SCAN", "starting_structure": "a calculated one from the Open Quantum Materials Database", "slab": {"atoms": 140, "thickness_A": 20.8, "surface_cell": {"a": 5.9, "b": 11.79, "gamma": 90.0}}}, "values": {"mean_surface_energy_J_per_m2": 1.28, "ionisation_energy_eV": [6.94, 6.68], "electron_affinity_eV": [2.84, 2.57], "ionisation_energy_hse06_eV": [7.65, 7.37], "electron_affinity_hse06_eV": [2.51, 2.23], "filled_surface_states_above_valence_top_eV": 0.35, "empty_surface_states_below_conduction_bottom_eV": 0.29, "mean_tensile_surface_stress_averaged_over_directions_N_per_m": 2.0, "outer_atoms_move_out_from_slab_middle_A": [{"Mg": -1.02}, {"Mg": -1.15}]}, "ground_state": {"method": "r²SCAN", "program": "dft", "energy_above_hull_meV_per_atom": 20, "magnetic_order": "none"}, "notes_on_the_results": {"notes": ["Relaxing forms new Mg–O bonds of 2.02 Å in place of severed ones.", "It moves Mg atoms by up to 1.9 Å, so the values are of a face that has rearranged, and may no longer end as it was cut.", "The remaining notes are on the crystal's structure and ground state.", "The crystal lies 20 meV per atom above another structure of this formula, one from OQMD in space group P4_122."]}, "run_times": {"this_property": ["The learned potential PET-OMat, first guess at the structure, which DFT may not use (14 atoms): 9 s on 4 vCPUs (AMD EPYC).", "The learned potential PET-OMat, screening and relaxations of candidate slabs, 4 runs (at most 128 atoms): from 64 s (1 face) to 4.8 min (8 faces) on 16 vCPUs, summing to 12 min.", "r²SCAN single point, 16 runs: from 15 s (56 atoms, 12 k-points, cell with vacuum) to 7.0 min (126 atoms, 50 k-points, cell with vacuum) on 16 vCPUs, summing to 28 min.", "r²SCAN single point, 7 runs: from 13 s (14 atoms, 104 k-points) to 3.2 min (14 atoms, 1,560 k-points) on 4 vCPUs (Intel Xeon), summing to 5.5 min.", "r²SCAN relaxation in a fixed cell, 6 runs (cell with vacuum): from 31 s (56 atoms, 6 k-points, 5 steps) to 62 s (84 atoms, 6 k-points, 5 steps) on 16 vCPUs, summing to 4.9 min.", "r²SCAN single point with band energies, 3 runs (cell with vacuum): from 1.9 min (84 atoms, 12 k-points, bands at 22 k-points) to 6.2 min (140 atoms, 8 k-points, bands at 22 k-points) on 16 vCPUs (Intel Xeon), summing to 11 min.", "r²SCAN single point with band energies (14 atoms, 4×4×4 k-mesh, bands at 1 k-point): 9 s on 4 vCPUs (Intel Xeon).", "HSE06 single point with band energies (14 atoms, 4×4×4 k-mesh, bands at 2 k-points): 13 s on 16 vCPUs (AMD EPYC).", "HSE06 single point, 3 runs (cell with vacuum): from 60 s (56 atoms, 6 k-points) to 5.0 min (112 atoms, 4 k-points) on 16 vCPUs, summing to 9.5 min.", "Together these used 18 vCPU-hours.", "These runs were for 5 cuts of its faces together."]}}